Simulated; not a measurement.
{"material": "amorphous SiO₂/largely crystalline HfO₂ with an oxide layer of U, at 3.6×10¹⁴ cations/cm²", "family": "thinner and thicker dipole layers between amorphous silica and largely crystalline hafnia", "design": {"dopant": "U", "codopant": null, "share": 50, "cations": 4}, "added_cations_1e14_per_cm2": {"U": 3.63}, "method": "Learned potentials made this structure. NEP89 quenched the two films, and PET-MAD relaxed them, and then, with every mass set to 25 u, melted the middle of the stack at 5000 K, held it at 3200 K for 4.5 ps, cooled it to 1400 K in 9 ps and then to 100 K, and relaxed it. r²SCAN at 500 eV (PAW, Γ point, dipole correction) then relaxed it for up to 12 steps, towards 0.12 eV/Å. Atoms tagged 0 stayed where the potentials put them, and those tagged 2 moved as one body. The undoped stacks' and crystalline oxides' values were calculated beforehand in the DFT code, with the same PAW files. A threshold shift is the vacuum step of a blank, which is the same stack with a layer of HfO₂, less this stack's. The blank's layer has as many cations as this one. What HSE06 adds to the blank is taken from a blank with eight. No cell was tested for whether bonds still join the silica to the hafnia.", "check_against_measurements": "At this dose the method failed its check. With La, Al and Y, mean shifts from the blank were 0.165 V off, where predicting no shift gives 0.166, though the three came out in the measured order. From the stack with no layer, which wasn't the check's zero, they were 0.05 V off. The measured values were interpolated or scaled from other doses, and the other elements and quantities are unchecked at this one. No measured shift was compared for U.", "limits": "There is no silicon channel, gate metal or fixed charge, and the layer was put at the interface by hand. The potentials have no explicit long-range electrostatics. PET-MAD's energies favour large dipoles more than r²SCAN's do, so it probably exaggerates differences between layers. The slab's free faces can set its gap. The melt's height is fixed by an assumed volume for each oxide, which the added thickness mostly repeats.", "note": "This is one small glass. Its step scatters from glass to glass by 0.6 to 1.2 V, depending on the layer, so only the mean of many is a prediction. A state's shares are as the DFT code divides it among the atoms, and another division would give other shares.", "zero_of_the_shifts": "The blank only adds HfO₂ to HfO₂, which should shift nothing, yet its vacuum step lies 0.21 ± 0.05 V from that of the stack with no layer, for an unknown cause. So the zero of these shifts is unsure by about that much, and those from the blank were mostly more negative than the measured ones.", "threshold_shift_of_all_cells_V": {"mean": -0.295, "standard_error": 0.068, "cells": 122, "mean_from_the_stack_with_no_layer": -0.094}, "r2SCAN": {"vacuum_step_hafnia_less_silica_eV": -0.289, "slab_gap_eV": 0.36, "highest_filled_state_shares": {"O": 0.93, "Si": 0.01, "Hf": 0.05, "U": 0.0}, "lowest_empty_state_shares": {"O": 0.11, "Si": 0.0, "Hf": 0.0, "U": 0.89}, "threshold_shift_V": -1.133, "largest_force_left_eV_per_angstrom": 0.114, "dopants": {"U": {"effective_coordination_number": 3.68, "oxygen_bond_angstrom": 1.961, "share_of_its_oxygens_on_Si": 0.44, "share_of_its_oxygens_on_Hf": 0.56}}, "Si_O_Si_bridges": 36, "oxygens_on_one_Si": 24, "O_O_bonds": 0}, "HSE06_on_that_structure": {"vacuum_step_hafnia_less_silica_eV": -0.391, "slab_gap_eV": 1.661}, "structure_from_the_learned_potentials": {"cell_angstrom": [10.5, 10.5, 28.0], "elements": "O Si Si Si O O O Si O O O O O O O Si O O Si Si O O Si O O Si O O Si O Si O Si O Si O O O Si O O O O O Si Si O O O Si O O O O Si O O Si O O O O O Si O Si O Si Si Si O O O O Hf O O O Hf Hf O Hf O Hf Hf O O Hf O O O O Hf O O O O Hf Hf O O O Hf O O Hf O O O O Hf O Hf Hf O O Hf Hf Hf O O O O O O O O O Hf O O Hf Hf Hf Hf O O O O Hf O O O O O O O O O O U O O O O U U U O O", "tags": "0001010110010101001110110111000101111000000100001001010101111010110001011212121111122222121211121222222211212221121212112122121111212212112221111111111111111111", "positions_angstrom": [[7.743, 0.365, 5.35], [9.655, 6.299, 7.969], [7.18, 1.645, 6.225], [9.085, 10.043, 10.538], [1.966, 5.513, 5.552], [2.511, 4.264, 9.33], [10.245, 7.582, 7.184], [1.48, 9.129, 9.943], [10.312, 9.005, 10.002], [6.762, 8.245, 5.155], [7.498, 1.3, 7.803], [9.68, 1.002, 10.14], [8.402, 5.485, 7.318], [4.554, 8.723, 11.392], [0.429, 5.288, 7.89], [2.179, 9.554, 14.786], [3.124, 0.401, 6.576], [3.268, 7.054, 7.314], [10.039, 8.141, 15.246], [4.212, 5.381, 13.174], [10.301, 1.583, 16.165], [9.973, 4.476, 5.598], [3.864, 7.392, 10.764], [1.59, 3.163, 14.84], [5.882, 6.712, 7.143], [8.593, 3.962, 12.728], [5.327, 7.904, 16.578], [7.246, 0.617, 14.501], [1.796, 0.036, 7.446], [5.55, 1.588, 6.025], [4.544, 6.226, 7.901], [10.277, 6.662, 14.642], [3.195, 3.532, 7.993], [9.713, 6.297, 9.591], [5.376, 1.472, 16.61], [3.521, 6.752, 18.029], [7.514, 7.102, 15.279], [1.057, 1.199, 8.341], [6.973, 10.341, 8.352], [4.412, 6.795, 5.016], [4.245, 4.676, 7.518], [9.366, 8.758, 5.164], [4.045, 2.17, 8.101], [2.882, 5.69, 14.086], [7.913, 9.271, 5.744], [8.308, 4.665, 5.921], [7.144, 5.593, 5.117], [2.264, 9.379, 8.492], [1.669, 0.092, 10.672], [2.872, 6.86, 5.736], [5.365, 10.351, 7.994], [4.59, 6.783, 9.432], [7.734, 9.245, 7.393], [2.257, 7.805, 10.521], [6.051, 6.814, 5.531], [1.03, 2.703, 10.602], [7.751, 3.126, 5.895], [1.383, 1.905, 15.786], [7.602, 9.963, 9.795], [4.685, 3.853, 12.939], [9.322, 4.175, 11.274], [1.903, 3.441, 6.981], [3.968, 6.153, 11.784], [0.908, 4.65, 6.458], [5.656, 8.979, 13.837], [4.602, 9.598, 12.794], [0.64, 10.018, 6.475], [0.274, 8.526, 5.984], [4.538, 0.976, 7.143], [0.765, 1.269, 9.96], [1.712, 7.989, 5.346], [0.64, 9.141, 14.506], [4.97, 0.664, 12.539], [2.252, 5.629, 21.163], [0.052, 1.686, 18.362], [10.225, 2.134, 20.956], [6.905, 1.96, 16.938], [2.252, 9.129, 21.166], [3.014, 2.357, 19.042], [1.883, 5.464, 18.368], [6.302, 0.316, 19.37], [5.257, 5.511, 18.578], [7.463, 5.463, 17.478], [3.718, 9.128, 22.563], [6.382, 0.385, 21.461], [7.498, 2.136, 21.164], [4.97, 5.634, 20.979], [6.382, 7.383, 21.462], [5.431, 10.353, 16.605], [5.013, 0.382, 22.936], [4.814, 1.953, 15.189], [7.828, 3.885, 22.98], [9.248, 9.064, 18.423], [6.497, 3.938, 19.363], [1.223, 3.659, 19.333], [7.495, 9.135, 21.166], [3.6, 9.597, 18.558], [3.718, 2.128, 22.563], [8.975, 2.133, 22.544], [10.267, 7.384, 22.911], [7.827, 0.386, 22.979], [10.223, 5.632, 20.956], [3.717, 5.628, 22.561], [4.97, 9.134, 20.98], [8.811, 7.258, 19.303], [2.023, 8.73, 17.954], [2.57, 7.378, 22.979], [5.084, 5.144, 16.613], [2.57, 3.878, 22.979], [5.013, 7.38, 22.936], [1.138, 0.378, 21.444], [8.892, 0.626, 18.836], [6.679, 9.069, 15.527], [1.138, 3.878, 21.441], [6.815, 3.54, 14.983], [2.57, 0.378, 22.984], [0.939, 5.002, 14.416], [8.975, 5.632, 22.544], [5.722, 2.244, 13.48], [3.597, 4.324, 18.943], [10.268, 3.88, 22.912], [10.346, 5.355, 17.825], [10.265, 0.383, 22.912], [5.013, 3.882, 22.937], [6.027, 7.286, 19.304], [4.971, 2.135, 20.98], [1.98, 5.561, 16.37], [10.09, 8.007, 16.857], [5.515, 9.101, 18.445], [7.52, 9.124, 17.511], [2.253, 2.127, 21.165], [3.829, 6.561, 15.906], [1.137, 7.379, 21.441], [8.974, 9.133, 22.544], [7.304, 2.006, 18.813], [7.497, 5.634, 21.164], [9.02, 3.202, 18.67], [4.571, 1.945, 17.928], [7.828, 7.383, 22.978], [6.382, 3.884, 21.462], [10.223, 9.133, 20.956], [9.654, 3.995, 13.959], [1.558, 0.888, 19.431], [2.201, 0.559, 15.359], [8.79, 10.004, 12.119], [7.534, 5.147, 13.063], [0.14, 1.157, 13.27], [0.49, 10.018, 17.873], [1.286, 7.31, 19.218], [5.21, 6.146, 14.226], [0.637, 4.729, 10.398], [3.114, 9.406, 13.488], [1.9, 2.278, 17.309], [8.753, 9.151, 14.913], [1.11, 5.105, 12.232], [8.807, 5.326, 18.968], [7.104, 5.324, 15.17], [9.042, 0.733, 13.904], [2.623, 8.463, 15.964], [7.788, 2.498, 12.76]]}, "structure_after_r2SCAN": {"cell_angstrom": [10.5, 10.5, 28.0], "elements": "O Si Si Si O O O Si O O O O O O O Si O O Si Si O O Si O O Si O O Si O Si O Si O Si O O O Si O O O O O Si Si O O O Si O O O O Si O O Si O O O O O Si O Si O Si Si Si O O O O Hf O O O Hf Hf O Hf O Hf Hf O O Hf O O O O Hf O O O O Hf Hf O O O Hf O O Hf O O O O Hf O Hf Hf O O Hf Hf Hf O O O O O O O O O Hf O O Hf Hf Hf Hf O O O O Hf O O O O O O O O O O U O O O O U U U O O", "tags": "0001010110010101001110110111000101111000000100001001010101111010110001011212121111122222121211121222222211212221121212112122121111212212112221111111111111111111", "positions_angstrom": [[7.743, 0.365, 5.35], [9.655, 6.299, 7.969], [7.18, 1.645, 6.225], [9.082, 9.981, 10.486], [1.966, 5.513, 5.552], [2.498, 4.257, 9.318], [10.245, 7.582, 7.184], [1.462, 9.094, 9.916], [10.302, 8.962, 9.915], [6.762, 8.245, 5.155], [7.498, 1.3, 7.803], [9.665, 0.953, 10.119], [8.402, 5.485, 7.318], [4.554, 8.666, 11.221], [0.429, 5.288, 7.89], [2.193, 9.364, 14.597], [3.124, 0.401, 6.576], [3.268, 7.054, 7.314], [10.046, 7.975, 15.019], [4.21, 5.228, 13.018], [10.287, 1.331, 15.888], [9.973, 4.476, 5.598], [3.822, 7.334, 10.702], [1.593, 2.968, 14.658], [5.882, 6.712, 7.143], [8.607, 3.82, 12.623], [5.321, 7.671, 16.351], [7.252, 0.472, 14.357], [1.796, 0.036, 7.446], [5.55, 1.588, 6.025], [4.544, 6.226, 7.901], [10.294, 6.517, 14.381], [3.195, 3.532, 7.993], [9.689, 6.266, 9.586], [5.339, 1.234, 16.387], [3.491, 6.512, 17.837], [7.542, 6.93, 15.071], [1.057, 1.199, 8.341], [6.973, 10.341, 8.352], [4.412, 6.795, 5.016], [4.245, 4.676, 7.518], [9.366, 8.758, 5.164], [4.045, 2.17, 8.101], [2.896, 5.437, 13.968], [7.913, 9.271, 5.744], [8.308, 4.665, 5.921], [7.144, 5.593, 5.117], [2.264, 9.379, 8.492], [1.635, 0.048, 10.668], [2.872, 6.86, 5.736], [5.365, 10.351, 7.994], [4.601, 6.728, 9.417], [7.734, 9.245, 7.393], [2.214, 7.739, 10.46], [6.051, 6.814, 5.531], [0.992, 2.696, 10.544], [7.751, 3.126, 5.895], [1.381, 1.69, 15.572], [7.583, 9.943, 9.788], [4.72, 3.727, 12.729], [9.366, 4.106, 11.181], [1.903, 3.441, 6.981], [3.877, 6.083, 11.701], [0.908, 4.65, 6.458], [5.703, 8.83, 13.616], [4.629, 9.496, 12.636], [0.64, 10.018, 6.475], [0.274, 8.526, 5.984], [4.538, 0.976, 7.143], [0.747, 1.232, 9.955], [1.712, 7.989, 5.346], [0.651, 8.984, 14.291], [4.996, 0.55, 12.356], [2.204, 5.346, 20.924], [0.036, 1.414, 18.149], [10.178, 1.851, 20.717], [6.853, 1.736, 16.743], [2.205, 8.847, 20.927], [2.987, 2.093, 18.832], [1.838, 5.218, 18.201], [6.269, 0.051, 19.13], [5.215, 5.244, 18.377], [7.44, 5.25, 17.25], [3.671, 8.845, 22.324], [6.335, 0.102, 21.222], [7.451, 1.854, 20.925], [4.923, 5.352, 20.74], [6.335, 7.1, 21.222], [5.42, 10.117, 16.372], [4.966, 0.099, 22.697], [4.802, 1.755, 14.968], [7.781, 3.602, 22.741], [9.234, 8.793, 18.202], [6.497, 3.682, 19.118], [1.179, 3.391, 19.105], [7.448, 8.852, 20.927], [3.584, 9.37, 18.304], [3.671, 1.845, 22.324], [8.928, 1.851, 22.305], [10.22, 7.101, 22.672], [7.78, 0.104, 22.74], [10.176, 5.35, 20.717], [3.67, 5.346, 22.322], [4.923, 8.851, 20.741], [8.79, 6.947, 19.044], [2.005, 8.493, 17.754], [2.523, 7.095, 22.74], [5.054, 4.907, 16.396], [2.523, 3.596, 22.74], [4.966, 7.097, 22.697], [1.091, 0.096, 21.205], [8.872, 0.354, 18.601], [6.7, 8.875, 15.313], [1.091, 3.596, 21.202], [6.808, 3.368, 14.81], [2.522, 0.095, 22.745], [0.95, 4.834, 14.363], [8.928, 5.35, 22.304], [5.754, 2.109, 13.307], [3.555, 4.062, 18.706], [10.221, 3.597, 22.673], [10.29, 5.112, 17.627], [10.218, 0.1, 22.673], [4.966, 3.599, 22.698], [5.998, 7.013, 19.071], [4.924, 1.852, 20.741], [1.915, 5.375, 16.21], [10.077, 7.773, 16.622], [5.494, 8.842, 18.227], [7.502, 8.863, 17.308], [2.206, 1.844, 20.926], [3.824, 6.371, 15.736], [1.09, 7.097, 21.202], [8.927, 8.85, 22.305], [7.296, 1.721, 18.601], [7.45, 5.351, 20.925], [8.998, 2.942, 18.411], [4.494, 1.676, 17.681], [7.781, 7.1, 22.739], [6.335, 3.601, 21.223], [10.176, 8.85, 20.717], [9.639, 3.843, 13.872], [1.529, 0.61, 19.2], [2.228, 0.366, 15.167], [8.828, 9.872, 12.064], [7.537, 5.0, 12.91], [0.132, 1.074, 13.112], [0.464, 9.77, 17.63], [1.239, 7.064, 19.0], [5.204, 6.027, 14.049], [0.64, 4.722, 10.364], [3.144, 9.253, 13.308], [1.839, 2.046, 17.106], [8.767, 9.01, 14.733], [1.116, 5.01, 12.175], [8.754, 5.026, 18.763], [7.058, 5.165, 15.004], [9.068, 0.616, 13.804], [2.614, 8.253, 15.754], [7.829, 2.354, 12.594]]}, "run_times": ["melt and quench of 2 cells with the learned potential PET-MAD, 64 runs (160 atoms): 1,976 to 4,891 s each on 4 vCPUs (AMD EPYC, Intel Xeon).", "r²SCAN relaxation, 128 runs (160 atoms): 357 to 4,882 s each on 16 vCPUs (AMD EPYC, Intel Xeon).", "HSE06 single point, 4 runs (160 atoms): 571 to 777 s each on 16 vCPUs (AMD EPYC)."]}